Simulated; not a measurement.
{"material": "amorphous SiO₂/largely crystalline HfO₂ with an oxide layer of 75% Sc and 25% Zr", "family": "dipole layers between amorphous silica and largely crystalline hafnia", "design": {"dopant": "Sc", "codopant": "Zr", "share": 25}, "added_cations_1e14_per_cm2": {"Sc": 5.44, "Zr": 1.81}, "method": "Learned potentials made this structure. NEP89 quenched the two films, and PET-MAD relaxed them, and then, with every mass set to 25 u, melted the middle of the stack at 5000 K, held it at 3200 K for 4.5 ps, cooled it to 1400 K in 9 ps and then to 100 K, and relaxed it. r²SCAN at 500 eV (PAW, Γ point, dipole correction) then relaxed it for up to 12 steps, towards 0.12 eV/Å. Atoms tagged 0 stayed where the potentials put them, and those tagged 2 moved as one body. The undoped stacks' and crystalline oxides' values were calculated beforehand in the DFT code, with the same PAW files. A threshold shift is the vacuum step of a blank, which is the same stack with a layer of HfO₂, less this stack's.", "check_against_measurements": "This method missed its check: for six elements, differences between mean shifts were 0.32 V off, where 0.25 was allowed and predicting no change gives 0.44. That supports a large change's direction, and not its size. The other quantities are unchecked. Measured with Sc alone, in other stacks: −0.05 V for a whole film of its oxide, with fixed charge taken out (Adachi et al., ECS Transactions 11(4), 157, 2007). No measured shift was compared for Zr.", "limits": "There is no silicon channel, gate metal or fixed charge, and the layer was put at the interface by hand. The potentials have no explicit long-range electrostatics. PET-MAD's energies favour large dipoles more than r²SCAN's do, so it probably exaggerates differences between layers. The slab's free faces can set its gap. The melt's height is fixed by an assumed volume for each oxide, which the added thickness mostly repeats.", "note": "This is one small glass. Its step scatters from glass to glass by 0.6 to 1.2 V, depending on the layer, so only the mean of many is a prediction. A state's shares are as the DFT code divides it among the atoms, and another division would give other shares.", "zero_of_the_shifts": "The blank only adds HfO₂ to HfO₂, which should shift nothing, yet its vacuum step lies 0.26 ± 0.05 V from that of the stack with no layer, for an unknown cause. So the zero of these shifts is unsure by about that much, and those from the blank were mostly more negative than the measured ones. This layer's mean shift is negative from the blank and positive from the stack with no layer, so the calculation doesn't show which way it moves a threshold.", "threshold_shift_of_all_cells_V": {"mean": -0.124, "standard_error": 0.065, "cells": 127, "mean_from_the_stack_with_no_layer": 0.14}, "r2SCAN": {"vacuum_step_hafnia_less_silica_eV": -2.203, "slab_gap_eV": 3.992, "highest_filled_state_shares": {"O": 0.93, "Si": 0.01, "Hf": 0.0, "Sc": 0.02, "Zr": 0.02}, "lowest_empty_state_shares": {"O": 0.3, "Si": 0.01, "Hf": 0.07, "Sc": 0.27, "Zr": 0.35}, "threshold_shift_V": 0.611, "largest_force_left_eV_per_angstrom": 0.089, "dopants": {"Sc": {"effective_coordination_number": 4.53, "oxygen_bond_angstrom": 2.04, "share_of_its_oxygens_on_Si": 0.54, "share_of_its_oxygens_on_Hf": 0.42}, "Zr": {"effective_coordination_number": 4.52, "oxygen_bond_angstrom": 2.057, "share_of_its_oxygens_on_Si": 0.6, "share_of_its_oxygens_on_Hf": 0.3}}, "Si_O_Si_bridges": 39, "oxygens_on_one_Si": 18, "O_O_bonds": 0}, "structure_from_the_learned_potentials": {"cell_angstrom": [10.5, 10.5, 29.0], "elements": "O O O Si O Si O Si O O O Si Si O Si O Si O O Si O O O Si Si O O O Si Si O Si O Si O Si O Si O Si O O Si O Si O O O O Si O O O O O O O O O O Si O Si O Si O O O O O Si O O O O O Hf O Hf Hf Hf Hf O O O O Hf O O Hf O O Hf O O Hf O O Hf O O O Hf O O O O Hf O Hf Hf O O O Hf O Hf O Hf O Hf O O Hf O O O O O O O O O O Hf Hf O Hf O Hf O O Hf O O O Sc O O Sc Zr O O O Zr O O Sc O Sc Sc Sc O O O", "tags": "000101100101110000010110110111000110101010011011010010101100001101010001111121112211212122222212221121112121221222111212111222212112112122122112111111111111111111111", "positions_angstrom": [[5.747, 2.725, 7.747], [1.735, 3.892, 5.779], [0.318, 4.396, 7.925], [6.345, 2.997, 9.233], [6.294, 5.914, 7.607], [5.373, 9.84, 14.165], [1.872, 3.739, 9.896], [0.259, 4.372, 6.298], [9.318, 0.576, 5.517], [2.08, 7.878, 12.552], [5.131, 6.697, 5.512], [0.579, 8.165, 12.067], [0.844, 4.854, 9.355], [1.99, 1.861, 13.412], [8.843, 1.992, 6.177], [10.344, 5.91, 5.895], [7.461, 5.685, 8.709], [9.013, 8.357, 6.157], [1.593, 8.544, 7.881], [5.094, 4.458, 11.671], [6.5, 4.325, 5.556], [5.624, 8.95, 9.973], [10.491, 9.367, 12.993], [5.953, 2.95, 6.158], [1.637, 7.937, 9.39], [5.122, 6.113, 11.658], [3.918, 0.04, 8.744], [10.071, 4.904, 10.361], [10.115, 5.183, 11.959], [4.305, 8.96, 9.101], [9.634, 3.344, 5.687], [9.035, 6.769, 6.359], [1.346, 0.962, 8.549], [4.638, 2.995, 16.381], [6.81, 0.059, 14.226], [6.416, 5.857, 5.978], [0.566, 8.538, 10.452], [2.049, 9.017, 6.398], [4.226, 0.458, 13.861], [10.226, 0.905, 8.58], [7.334, 6.525, 10.071], [4.352, 7.884, 7.85], [3.193, 3.701, 6.507], [1.529, 6.328, 9.297], [7.803, 3.395, 12.969], [0.735, 9.336, 5.541], [3.089, 8.35, 10.011], [5.208, 3.677, 10.217], [9.304, 1.963, 7.746], [8.156, 1.05, 10.834], [8.743, 6.346, 7.932], [9.842, 10.011, 7.853], [2.091, 4.746, 16.25], [4.4, 3.028, 5.594], [6.293, 3.86, 12.56], [3.531, 5.275, 6.988], [8.287, 2.109, 12.067], [2.079, 7.752, 16.352], [7.236, 1.981, 5.842], [2.794, 10.474, 6.506], [9.833, 9.723, 6.253], [7.792, 6.409, 5.404], [3.005, 1.263, 14.522], [8.777, 4.652, 12.65], [3.943, 6.858, 6.614], [9.64, 1.026, 10.093], [7.516, 4.09, 9.026], [0.903, 4.22, 12.458], [2.828, 7.73, 5.801], [3.059, 2.506, 7.629], [2.815, 0.906, 7.859], [10.242, 6.772, 12.154], [0.433, 10.071, 17.287], [2.27, 2.709, 19.903], [5.187, 9.128, 15.626], [9.577, 5.186, 16.529], [0.449, 5.596, 23.166], [7.838, 10.068, 11.422], [9.394, 4.036, 18.081], [0.429, 1.303, 19.441], [2.2, 8.26, 22.061], [7.448, 5.597, 23.166], [0.89, 5.88, 14.323], [9.641, 8.366, 15.395], [7.449, 6.849, 21.582], [4.254, 10.329, 18.128], [9.198, 8.26, 22.064], [5.742, 2.065, 19.767], [7.446, 4.125, 21.778], [5.695, 3.009, 22.068], [0.447, 9.375, 21.778], [9.197, 4.449, 23.593], [7.45, 0.344, 23.172], [7.446, 1.598, 21.59], [7.749, 7.899, 12.937], [0.448, 0.343, 23.172], [5.703, 9.697, 23.594], [2.198, 4.447, 23.596], [2.094, 3.845, 18.106], [9.246, 0.537, 14.946], [7.451, 9.378, 21.775], [2.153, 7.737, 19.827], [7.317, 6.788, 19.481], [2.089, 0.169, 19.236], [5.693, 1.641, 23.545], [5.719, 1.876, 16.224], [2.196, 6.889, 23.534], [0.289, 6.764, 19.536], [5.698, 6.892, 23.536], [3.947, 5.596, 23.164], [3.62, 6.184, 16.438], [3.945, 4.123, 21.776], [9.196, 9.695, 23.596], [9.2, 1.639, 23.545], [0.119, 6.76, 15.917], [9.152, 8.05, 19.954], [2.348, 9.534, 17.4], [2.195, 1.637, 23.547], [5.83, 9.158, 17.504], [5.695, 4.451, 23.59], [3.88, 1.377, 19.416], [3.208, 5.499, 18.388], [2.34, 0.235, 15.652], [2.196, 3.006, 22.071], [0.448, 6.848, 21.581], [3.948, 6.849, 21.581], [2.2, 9.694, 23.592], [8.808, 5.509, 19.309], [9.2, 6.89, 23.538], [8.035, 2.612, 17.62], [3.612, 6.023, 14.377], [0.448, 1.596, 21.589], [0.682, 4.91, 18.984], [3.472, 2.713, 15.198], [9.196, 3.008, 22.07], [4.145, 6.845, 19.529], [3.945, 1.597, 21.589], [5.701, 8.26, 22.062], [0.475, 2.578, 17.848], [3.95, 0.344, 23.172], [3.953, 9.376, 21.778], [9.238, 2.739, 19.93], [7.646, 1.503, 19.25], [0.448, 4.123, 21.779], [3.751, 2.624, 17.773], [3.621, 4.031, 12.333], [3.838, 7.253, 12.778], [6.984, 1.64, 9.85], [4.895, 4.581, 16.384], [2.127, 2.894, 11.564], [6.692, 7.896, 11.339], [4.357, 7.671, 17.655], [7.836, 3.047, 14.513], [7.309, 0.027, 17.793], [2.216, 4.524, 14.146], [10.447, 7.564, 17.819], [7.408, 7.88, 17.772], [9.145, 9.145, 18.023], [5.174, 8.711, 12.978], [7.616, 1.56, 15.686], [0.278, 9.998, 15.092], [8.446, 9.636, 13.384], [9.292, 0.198, 19.408], [5.728, 5.645, 19.513], [5.693, 8.26, 19.895]]}, "structure_after_r2SCAN": {"cell_angstrom": [10.5, 10.5, 29.0], "elements": "O O O Si O Si O Si O O O Si Si O Si O Si O O Si O O O Si Si O O O Si Si O Si O Si O Si O Si O Si O O Si O Si O O O O Si O O O O O O O O O O Si O Si O Si O O O O O Si O O O O O Hf O Hf Hf Hf Hf O O O O Hf O O Hf O O Hf O O Hf O O Hf O O O Hf O O O O Hf O Hf Hf O O O Hf O Hf O Hf O Hf O O Hf O O O O O O O O O O Hf Hf O Hf O Hf O O Hf O O O Sc O O Sc Zr O O O Zr O O Sc O Sc Sc Sc O O O", "tags": "000101100101110000010110110111000110101010011011010010101100001101010001111121112211212122222212221121112121221222111212111222212112112122122112111111111111111111111", "positions_angstrom": [[5.747, 2.725, 7.747], [1.735, 3.892, 5.779], [0.318, 4.396, 7.925], [6.357, 2.99, 9.214], [6.294, 5.914, 7.607], [5.402, 9.658, 14.101], [1.92, 3.75, 9.878], [0.259, 4.372, 6.298], [9.318, 0.576, 5.517], [2.132, 7.762, 12.57], [5.131, 6.697, 5.512], [0.625, 8.03, 12.088], [0.861, 4.846, 9.349], [2.006, 1.726, 13.365], [8.843, 1.992, 6.177], [10.344, 5.91, 5.895], [7.461, 5.685, 8.709], [9.013, 8.357, 6.157], [1.593, 8.544, 7.881], [5.081, 4.337, 11.661], [6.5, 4.325, 5.556], [5.64, 8.943, 9.943], [10.526, 9.189, 13.067], [5.953, 2.95, 6.158], [1.647, 7.93, 9.392], [5.085, 5.981, 11.645], [3.918, 0.04, 8.744], [10.087, 4.829, 10.354], [10.143, 5.047, 11.959], [4.306, 8.958, 9.094], [9.634, 3.344, 5.687], [9.035, 6.769, 6.359], [1.346, 0.962, 8.549], [4.67, 2.695, 16.335], [6.81, -0.074, 14.132], [6.416, 5.857, 5.978], [0.583, 8.486, 10.496], [2.049, 9.017, 6.398], [4.213, 0.229, 13.79], [10.226, 0.905, 8.58], [7.331, 6.495, 10.082], [4.352, 7.884, 7.85], [3.193, 3.701, 6.507], [1.536, 6.321, 9.299], [7.797, 3.307, 12.977], [0.735, 9.336, 5.541], [3.092, 8.36, 10.007], [5.197, 3.602, 10.198], [9.304, 1.963, 7.746], [8.161, 1.043, 10.774], [8.743, 6.346, 7.932], [9.842, 10.011, 7.853], [2.111, 4.422, 16.202], [4.4, 3.028, 5.594], [6.296, 3.769, 12.547], [3.531, 5.275, 6.988], [8.274, 2.01, 12.081], [2.138, 7.484, 16.276], [7.236, 1.981, 5.842], [2.794, 10.474, 6.506], [9.833, 9.723, 6.253], [7.792, 6.409, 5.404], [2.995, 1.034, 14.451], [8.797, 4.545, 12.662], [3.943, 6.858, 6.614], [9.672, 1.045, 10.097], [7.516, 4.09, 9.026], [0.893, 4.013, 12.414], [2.828, 7.73, 5.801], [3.059, 2.506, 7.629], [2.815, 0.906, 7.859], [10.314, 6.629, 12.174], [0.513, 9.889, 17.334], [2.314, 2.337, 19.829], [5.246, 8.888, 15.533], [9.663, 4.913, 16.515], [0.501, 5.181, 23.095], [7.851, 10.042, 11.292], [9.453, 3.689, 18.008], [0.471, 0.894, 19.293], [2.252, 7.845, 21.99], [7.5, 5.182, 23.095], [0.936, 5.639, 14.303], [9.66, 8.189, 15.62], [7.502, 6.434, 21.511], [4.301, 9.994, 18.032], [9.25, 7.845, 21.993], [5.793, 1.709, 19.723], [7.499, 3.71, 21.707], [5.748, 2.594, 21.997], [0.5, 8.96, 21.707], [9.249, 4.034, 23.522], [7.502, -0.071, 23.101], [7.498, 1.183, 21.519], [7.839, 7.928, 12.845], [0.501, -0.072, 23.101], [5.755, 9.282, 23.522], [2.25, 4.032, 23.524], [2.134, 3.506, 18.054], [9.266, 0.378, 14.888], [7.503, 8.962, 21.704], [2.21, 7.363, 19.804], [7.373, 6.433, 19.405], [2.18, -0.196, 19.219], [5.745, 1.226, 23.473], [5.736, 1.567, 16.167], [2.249, 6.474, 23.462], [0.338, 6.387, 19.486], [5.75, 6.477, 23.465], [3.999, 5.181, 23.093], [3.647, 5.85, 16.383], [3.997, 3.708, 21.705], [9.248, 9.28, 23.525], [9.252, 1.224, 23.473], [0.157, 6.508, 15.89], [9.195, 7.659, 19.885], [2.404, 9.239, 17.353], [2.248, 1.222, 23.476], [5.887, 8.825, 17.409], [5.748, 4.036, 23.519], [3.93, 1.034, 19.35], [3.222, 5.174, 18.335], [2.326, -0.006, 15.564], [2.248, 2.591, 22.0], [0.5, 6.433, 21.51], [4.001, 6.434, 21.509], [2.253, 9.279, 23.52], [8.847, 5.143, 19.23], [9.253, 6.475, 23.467], [8.067, 2.284, 17.558], [3.632, 5.724, 14.343], [0.5, 1.181, 21.518], [0.717, 4.53, 18.961], [3.5, 2.449, 15.154], [9.248, 2.593, 21.998], [4.204, 6.499, 19.453], [3.997, 1.182, 21.518], [5.753, 7.845, 21.99], [0.526, 2.24, 17.747], [4.003, -0.071, 23.1], [4.005, 8.961, 21.706], [9.305, 2.35, 19.849], [7.698, 1.147, 19.181], [0.5, 3.708, 21.708], [3.8, 2.299, 17.721], [3.62, 3.844, 12.294], [3.853, 7.055, 12.832], [7.004, 1.629, 9.8], [4.938, 4.276, 16.345], [2.125, 2.749, 11.453], [6.682, 7.88, 11.313], [4.435, 7.326, 17.57], [7.815, 2.913, 14.51], [7.328, -0.308, 17.733], [2.217, 4.214, 14.099], [10.624, 7.286, 17.804], [7.463, 7.537, 17.697], [9.2, 8.777, 17.896], [5.209, 8.526, 12.918], [7.635, 1.366, 15.628], [0.265, 9.801, 15.124], [8.489, 9.696, 13.21], [9.312, -0.18, 19.328], [5.774, 5.296, 19.426], [5.751, 7.899, 19.833]]}, "run_times": ["melt and quench of 2 cells with the learned potential PET-MAD, 64 runs (165 atoms): 1,986 to 4,777 s each on 4 vCPUs (AMD EPYC, Intel Xeon).", "r²SCAN relaxation, 128 runs (165 atoms): 116 to 967 s each on 16 vCPUs (AMD EPYC, Intel Xeon).", "HSE06 single point, 4 runs (165 atoms): 430 to 681 s each on 16 vCPUs (AMD EPYC)."]}